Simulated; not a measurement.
{"formula": "LaAlO3", "space_group": "R-3c", "property": "a dopant's or impurity's charge states, levels and formation energy", "of": {"defect": "Zn on La's site"}, "series": ["Guests on La's site in LaAlO3 (R-3c)", "Zn on La's site in different crystals"], "results": {"r²SCAN": {"method": {"name": "r²SCAN supercell at one k-point, searched from several starting structures in PBEsol, corrected for its size, and set against HSE06's band edges", "program": "VASP 6.6.1 for the supercells and the alignment of the band edges, and our DFT code for the host's permittivities, gap in HSE06 and competing phases, with our own scripts for the search, the relaxations and the size correction", "known_error": "As it's run here, 23 levels of single acceptors were 0.20 eV from measured ones on average, or 48% of their mean depth, and mostly too deep. It gave no value for 1 more, which may be the harder ones. The tests of the method as it's run here weren't blind: the calculation, and our rules for which values count, were refined after results on those cases had been seen, though nothing was fitted to them. With earlier builds and no larger supercell, a blind test missed our pass mark on 15 acceptors, whose depths were 0.20 eV from measured ones on average (75% of the mean depth), and mostly too large. Localised holes have come out as much as 0.8 eV too deep, which for Zn in Ga₂O₃ was 108% of the measured depth. Formation energies were checked only for 8 interstitial 3d metals in Si, and were 0.43 eV (16%) from measured ones on average, and mostly too low.", "formation_energies": "They are VASP's, all lowered by 0.11 eV, which is our DFT code's difference from it on single points at a charge of −1, each with its own elements. That is because VASP's PAW files here are lighter."}, "values": {"host_band_gap_in_HSE06_eV": 5.32, "stable_charges": [1, 0, -1, -2, -3], "transition_levels": [{"charges": "+1/0", "above_valence_band_eV": null, "below_conduction_band_eV": null}, {"charges": "0/-1", "rests_on": "the carrier's orbital in the distorted cell without it, which avoids self-interaction", "above_valence_band_eV": 0.77, "below_conduction_band_eV": 4.55, "kind": "hole localised at the defect"}, {"charges": "-1/-2", "above_valence_band_eV": 4.61, "below_conduction_band_eV": 0.71}, {"charges": "-2/-3", "above_valence_band_eV": 4.78, "below_conduction_band_eV": 0.54}], "formation_energy_with_fermi_level_at_valence_band_top_eV": {"+1": 2.99, "0": 3.32, "-1": 4.09, "-2": 8.7, "-3": 13.47}, "formation_energy_with_fermi_level_in_mid_gap_eV": 1.43, "growth_for_these_energies": {"favours_the_defect": "most", "chemical_potentials_from_elements_at_0_K_eV": {"Zn": -2.18, "La": -7.91}, "in_equilibrium_with": ["O₂ gas at 1000 K and 1 bar", "solid ZnO from the Materials Project", "solid ZnAl₂O₄ from the Materials Project"]}, "unpaired_electrons": {"+1": 0, "0": 1, "-1": 0, "-2": 1, "-3": 0}, "capture_of_a_carrier": {"charge_before": 0, "captures": "electron", "zero_phonon_line_eV": 4.55, "relaxation_energy_eV": 0.91, "mean_phonon_energy_meV": 62, "huang_rhys_factor": 14.6, "classical_barrier_to_nonradiative_capture_eV": 3.65, "emission_peak_if_radiative_eV": 3.64, "emission_width_at_300_K_eV": 0.61}, "further_charges_may_be_stable": true}, "bader_charges": {"method": "Bader's partition of r²SCAN's density in our DFT code, on VASP's structures and spins, in units of e. They are usually much smaller than formal charges.", "by_the_cell's_charge": {"+1": {"guest": 1.37, "atom_that_it_replaces": 2.15, "nearest_neighbours": [{"element": "O", "count": 5, "mean_charge": -1.4, "in_the_perfect_crystal": -1.58}]}, "−1": {"guest": 1.33, "atom_that_it_replaces": 2.15, "nearest_neighbours": [{"element": "O", "count": 4, "mean_charge": -1.55, "in_the_perfect_crystal": -1.58}]}, "−2": {"guest": 0.75, "atom_that_it_replaces": 2.15, "nearest_neighbours": [{"element": "O", "count": 2, "mean_charge": -1.58, "in_the_perfect_crystal": -1.58}]}, "−3": {"guest": 0.14, "atom_that_it_replaces": 2.15, "nearest_neighbours": [{"element": "Al", "count": 8, "mean_charge": 2.6, "in_the_perfect_crystal": 2.6}, {"element": "O", "count": 12, "mean_charge": -1.6, "in_the_perfect_crystal": -1.58}]}}}, "second_code": {"method": "Our DFT code repeated the stable states in r²SCAN as single points on VASP's structures and spins, with its own PAW files and its own energies of the elements. It then searched each for a lower electronic state, with the spin free and the atoms held. The structures, the band edges, any change in a larger supercell and any hydrogen-like estimate are taken from the first calculation, so those aren't checked. For a localised carrier only the closed shell at its structure was repeated, since its energy is taken from that.", "levels_above_valence_band": {"(0/−1)": {"VASP_eV": 0.77, "dft_eV": 0.76, "difference_as_percent_of_the_gap": -0.1}, "(−1/−2)": {"VASP_eV": 4.61, "dft_eV": 4.63, "difference_as_percent_of_the_gap": 0.5}, "(−2/−3)": {"VASP_eV": 4.78, "dft_eV": 4.78, "difference_as_percent_of_the_gap": 0.0}}, "formation_energy_from_the_elements_in_mid_gap": {"VASP_eV": 7.26, "dft_eV": 7.15, "difference_as_percent": -1.5}, "search_by_charge": {"+1": "It found no state more than 0.05 eV lower.", "−1": "It found no state more than 0.05 eV lower.", "−2": "It found no state more than 0.05 eV lower.", "−3": "It found no state more than 0.05 eV lower."}}, "g0w0": {"method": "Our DFT code ran G₀W₀ from r²SCAN, without spin–orbit coupling, on the host's own cell, with a k-mesh of 3×3×3, and on the defect's closed shells, with the supercell's 80 sites and one k-point. A closed shell's quasiparticle gives the level with the atoms held, and our own code corrects that for the cell's size, taking its charge as a point. VASP's energy of the relaxation that follows is added where an electron leaves, and subtracted where one arrives. A level that takes several electrons at once is the mean of its steps. These levels weren't converged in the cell's size or checked against measurements, and a d or f level can depend strongly on the functional from which G₀W₀ starts.", "host's_gap_eV": 5.89, "levels": {"(−1/−2)": {"r²SCAN's_level_as_percent_of_HSE06's_gap": 87, "G₀W₀'s_level_above_its_valence_band_eV": 5.15, "as_percent_of_its_gap": 87, "steps": [{"from_charge": -1, "to_charge": -2, "G₀W₀'s_level_with_the_atoms_held_eV": 6.59, "r²SCAN's_relaxation_energy_eV": 1.45}]}, "(−2/−3)": {"r²SCAN's_level_as_percent_of_HSE06's_gap": 90, "G₀W₀'s_level_above_its_valence_band_eV": 5.03, "as_percent_of_its_gap": 85, "steps": [{"from_charge": -3, "to_charge": -2, "G₀W₀'s_level_with_the_atoms_held_eV": 4.08, "r²SCAN's_relaxation_energy_eV": 0.94}]}}}}, "HSE06": {"method": {"name": "HSE06 supercell at one k-point, with the atoms relaxed from where r²SCAN left them after a search in PBEsol, and corrected for its size", "program": "Our DFT code, after the semilocal runs in VASP 6.6.1, with our own scripts for the search, the relaxations and the size correction", "known_error": "As it's run here, 22 levels of single acceptors were 0.12 eV from measured ones on average, or 29% of their mean depth. It gave no value for 2 more, which may be the harder ones. The tests of the method as it's run here weren't blind: the calculation, and our rules for which values count, were refined after results on those cases had been seen, though nothing was fitted to them. It usually binds a localised hole less deeply than the study in r²SCAN does."}, "values": {"host_band_gap_eV": 5.48, "stable_charges": [1, -1, -2, -3], "transition_levels": [{"charges": "+1/-1", "above_valence_band_eV": 0.62, "below_conduction_band_eV": 4.85}, {"charges": "-1/-2", "above_valence_band_eV": 4.75, "below_conduction_band_eV": 0.73}, {"charges": "-2/-3", "above_valence_band_eV": 4.82, "below_conduction_band_eV": 0.66}], "further_charges_may_be_stable": true}}, "DD-RSH-CAM": {"method": {"name": "DD-RSH-CAM supercell at one k-point, with the atoms relaxed from where r²SCAN left them after a search in PBEsol, and corrected for its size", "program": "Our DFT code, after the semilocal runs in VASP 6.6.1, with our own scripts for the search, the relaxations and the size correction", "known_error": "As it's run here, 20 levels of single acceptors were 0.53 eV from measured ones on average, or 122% of their mean depth, and mostly too deep. We count that as a miss. It gave no value for 4 more, which may be the harder ones. The tests of the method as it's run here weren't blind: the calculation, and our rules for which values count, were refined after results on those cases had been seen, though nothing was fitted to them. Localised holes have come out over 1 eV too deep, which for Li in MgO is over 150% of the measured depth."}, "values": {"host_band_gap_eV": 6.42, "stable_charges": [1, -1, -2, -3], "transition_levels": [{"charges": "+1/-1", "above_valence_band_eV": 1.39, "below_conduction_band_eV": 5.03}, {"charges": "-1/-2", "above_valence_band_eV": 5.51, "below_conduction_band_eV": 0.91}, {"charges": "-2/-3", "above_valence_band_eV": 5.67, "below_conduction_band_eV": 0.74}], "further_charges_may_be_stable": true}}}, "formation_energy_from_the_elements_in_mid_gap": {"about": "The guest comes from its element at 0 K, and any atom that it replaces returns to its own, so no compound limits their chemical potentials. The Fermi level is in the middle of HSE06's gap, and each method has its own lowest charge there. The elements have r²SCAN's structures and magnetic orders in each method, but for weak moments and moves worth under 0.05 eV, and any change that r²SCAN found in a larger supercell is added in each. Unless it's noted otherwise, the r²SCAN and rev-vdW-DF2 values are VASP's, shifted by our DFT code's difference from it on single points in r²SCAN. The HSE06 value comes from the same code and supercells as its levels, with no dispersion forces. The rev-vdW-DF2 value comes from single points in VASP on r²SCAN's structures and spins, at each charge within 0.5 eV of the lowest in r²SCAN. HSE06's and rev-vdW-DF2's formation energies haven't been checked against measurements. HSE06's value rests on elemental La, and a hybrid is poorly suited to a metal with partly filled d bands.", "r²SCAN": {"program": "VASP, shifted towards our DFT code", "charge": -1, "energy_eV": 7.15}, "HSE06": {"program": "our DFT code", "charge": -1, "energy_eV": 6.83, "by_charge_with_fermi_level_at_valence_band_top_eV": {"+1": 8.32, "−1": 9.57, "−2": 14.32, "−3": 19.14}}, "rev-vdW-DF2": {"program": "VASP, shifted towards our DFT code", "charge": -1, "energy_eV": 6.82}, "agreement": {"on_the_sign": "they agree", "spread_eV": 0.33, "spread_as_percent_of_the_mean_size": 5}}, "explaining_quantities": {"about": "These are for the first supercell, and the charges that came out stable, except those whose energy is only an estimate. Each functional relaxes from the last one's structure, and stops once it's predicted to gain under 8 meV more (16 in r²SCAN, after its first step), so distances may be a few hundredths of an Å off its own minimum, or still the last one's. One k-point can split bonds that should be equal, by as much as 6% for a soft centre in a narrow gap, and so a splitting of that size doesn't show a real distortion. A guest's move off its site may be false too. Orbitals are Kohn–Sham ones at the supercell's one k-point, which misses the band edges, and count from that functional's own valence-band top with no correction for the cell's charge, so they aren't transition levels. The nearest atoms needn't all be bonded.", "host_band_edges_on_r²SCAN's_structure_with_the_mean_potentials_aligned": {"r²SCAN": {"valence_band_top_eV": 0.0, "conduction_band_bottom_eV": 4.39}, "HSE06": {"valence_band_top_eV": -0.78, "conduction_band_bottom_eV": 4.54}}, "host_static_permittivity_in_r²SCAN_principal_values": [26.1, 26.1, 29.2], "r²SCAN": {"moments_and_shares": "within VASP's atomic spheres", "nearest_atoms_of_the_replaced_atom_Å": {"O": [2.52, 2.52, 2.52, 2.68, 2.68, 2.68, 2.68, 2.68, 2.68, 2.84, 2.85, 2.85]}, "by_charge": {"+1": {"nearest_atoms_Å": {"O": [2.13, 2.13, 2.14, 2.26, 2.44, 2.65, 2.74, 2.81, 2.91, 3.03], "Al": [2.83, 2.95]}, "guest_off_its_site_Å": 0.49, "largest_move_of_a_host_atom_Å": 1.29, "the_cell's_moment_μB": 0, "highest_filled_orbital": {"eV": -0.1, "percent_on_the_guest": 0}, "lowest_empty_orbital": {"eV": 3.29, "percent_on_the_guest": 2}}, "0": {"nearest_atoms_Å": {"O": [2.08, 2.12, 2.21, 2.56, 2.61, 3.05, 3.1, 3.16], "Al": [2.79, 2.87, 3.11]}, "guest_off_its_site_Å": 0.63, "largest_move_of_a_host_atom_Å": 0.41, "percent_of_the_trapped_carrier_on_the_guest": 0}, "-1": {"nearest_atoms_Å": {"O": [2.09, 2.16, 2.17, 2.61, 2.62, 3.09, 3.11, 3.15], "Al": [2.84, 2.85, 3.16]}, "guest_off_its_site_Å": 0.59, "largest_move_of_a_host_atom_Å": 0.43, "the_cell's_moment_μB": 0, "highest_filled_orbital": {"eV": -0.07, "percent_on_the_guest": 0}, "lowest_empty_orbital": {"eV": 4.7, "percent_on_the_guest": 40}}, "-2": {"nearest_atoms_Å": {"O": [2.18, 2.61, 2.67, 2.7, 2.72, 2.76, 2.77, 2.85, 2.9, 2.9, 2.97], "Al": [2.99]}, "guest_off_its_site_Å": 0.29, "largest_move_of_a_host_atom_Å": 0.3, "the_cell's_moment_μB": 1, "moment_on_the_guest_μB": 0.43, "highest_filled_orbital": {"eV": 2.96, "percent_on_the_guest": 58}, "lowest_empty_orbital": {"eV": 4.18, "percent_on_the_guest": 57}}, "-3": {"nearest_atoms_Å": {"O": [2.72, 2.72, 2.76, 2.78, 2.78, 2.82, 2.83, 2.83, 2.86, 2.88, 2.91, 2.93]}, "guest_off_its_site_Å": 0.01, "largest_move_of_a_host_atom_Å": 0.3, "the_cell's_moment_μB": 0, "highest_filled_orbital": {"eV": 3.45, "percent_on_the_guest": 60}, "lowest_empty_orbital": {"eV": 4.76, "percent_on_the_guest": 0}}}}, "HSE06": {"moments_and_shares": "Hirshfeld's and Voronoi's, in our DFT code", "nearest_atoms_of_the_replaced_atom_Å": {"O": [2.49, 2.49, 2.5, 2.68, 2.68, 2.69, 2.69, 2.69, 2.69, 2.86, 2.88, 2.88]}, "by_charge": {"+1": {"nearest_atoms_Å": {"O": [2.13, 2.14, 2.25, 2.46, 2.67, 2.76, 2.84, 2.9, 3.07], "Al": [2.82, 2.95]}, "guest_off_its_site_Å": 0.5, "largest_move_of_a_host_atom_Å": 1.29, "the_cell's_moment_μB": 0, "highest_filled_orbital": {"eV": -0.11, "percent_on_the_guest": 0}, "lowest_empty_orbital": {"eV": 5.23, "percent_on_the_guest": 4}}, "-1": {"nearest_atoms_Å": {"O": [2.07, 2.14, 2.16, 2.63, 2.63, 3.12, 3.13, 3.16], "Al": [2.83, 2.84, 3.17]}, "guest_off_its_site_Å": 0.6, "largest_move_of_a_host_atom_Å": 0.42, "the_cell's_moment_μB": 0, "highest_filled_orbital": {"eV": -0.07, "percent_on_the_guest": 0}, "lowest_empty_orbital": {"eV": 5.97, "percent_on_the_guest": 14}}, "-2": {"nearest_atoms_Å": {"O": [2.16, 2.65, 2.68, 2.72, 2.73, 2.78, 2.78, 2.86, 2.9, 2.91, 2.95], "Al": [3.0]}, "guest_off_its_site_Å": 0.29, "largest_move_of_a_host_atom_Å": 0.31, "the_cell's_moment_μB": 1, "moment_on_the_guest_μB": 0.54, "highest_filled_orbital": {"eV": 3.42, "percent_on_the_guest": 54}, "lowest_empty_orbital": {"eV": 5.31, "percent_on_the_guest": 53}}, "-3": {"nearest_atoms_Å": {"O": [2.72, 2.73, 2.77, 2.78, 2.79, 2.82, 2.85, 2.85, 2.87, 2.9, 2.92, 2.95]}, "guest_off_its_site_Å": 0.01, "largest_move_of_a_host_atom_Å": 0.32, "the_cell's_moment_μB": 0, "highest_filled_orbital": {"eV": 3.93, "percent_on_the_guest": 56}, "lowest_empty_orbital": {"eV": 5.89, "percent_on_the_guest": 0}}}}, "DD-RSH-CAM": {"moments_and_shares": "Hirshfeld's and Voronoi's, in our DFT code", "nearest_atoms_of_the_replaced_atom_Å": {"O": [2.5, 2.51, 2.51, 2.68, 2.68, 2.68, 2.69, 2.69, 2.69, 2.86, 2.86, 2.87]}, "by_charge": {"+1": {"nearest_atoms_Å": {"O": [2.12, 2.14, 2.16, 2.25, 2.43, 2.64, 2.77, 2.88, 2.9, 3.06], "Al": [2.82, 2.93]}, "guest_off_its_site_Å": 0.5, "largest_move_of_a_host_atom_Å": 1.31, "the_cell's_moment_μB": 0, "highest_filled_orbital": {"eV": -0.11, "percent_on_the_guest": 0}, "lowest_empty_orbital": {"eV": 6.54, "percent_on_the_guest": 6}}, "-1": {"nearest_atoms_Å": {"O": [2.09, 2.12, 2.15, 2.6, 2.6, 3.14, 3.15], "Al": [2.81, 2.82, 3.16, 3.16]}, "guest_off_its_site_Å": 0.64, "largest_move_of_a_host_atom_Å": 0.41, "the_cell's_moment_μB": 0, "highest_filled_orbital": {"eV": -0.08, "percent_on_the_guest": 0}, "lowest_empty_orbital": {"eV": 7.02, "percent_on_the_guest": 4}}, "-2": {"nearest_atoms_Å": {"O": [2.14, 2.62, 2.66, 2.73, 2.75, 2.76, 2.78, 2.84, 2.92, 2.93, 2.99], "Al": [2.97]}, "guest_off_its_site_Å": 0.32, "largest_move_of_a_host_atom_Å": 0.31, "the_cell's_moment_μB": 1, "moment_on_the_guest_μB": 0.54, "highest_filled_orbital": {"eV": 3.85, "percent_on_the_guest": 56}, "lowest_empty_orbital": {"eV": 6.5, "percent_on_the_guest": 53}}, "-3": {"nearest_atoms_Å": {"O": [2.73, 2.74, 2.78, 2.8, 2.8, 2.83, 2.85, 2.85, 2.87, 2.89, 2.92, 2.94]}, "guest_off_its_site_Å": 0.01, "largest_move_of_a_host_atom_Å": 0.32, "the_cell's_moment_μB": 0, "highest_filled_orbital": {"eV": 4.39, "percent_on_the_guest": 57}, "lowest_empty_orbital": {"eV": 6.93, "percent_on_the_guest": 1}}}}}, "structure": {"host": {"relaxed_in": "r²SCAN", "relaxed_by": "our DFT code", "cell": {"a": 5.369, "c": 13.111}, "sites": [["La", "6a", 0, 0, 0.25], ["Al", "6b", 0, 0, 0], ["O", "18e", 0.47, 0, 0.25]], "starting_structure": "a measured one from the Crystallography Open Database"}, "defect_in_r²SCAN": {"supercell_vectors_Å": [[-5.369, 3.1, 8.74], [-5.369, -3.1, -8.74], [0.0, -6.199, 8.74]], "the_16_nearest_atoms_from_the_guest_by_charge_Å": {"+1": [["O", -0.7, 2.01, 0.14], ["O", 1.94, 0.19, 0.87], ["O", -0.73, -2.0, 0.19], ["O", -0.92, -0.57, -1.99], ["O", -2.44, 0.01, 0.15], ["O", -1.01, 0.59, 2.38], ["O", 0.72, 1.62, -2.09], ["O", 1.8, -0.86, -1.99], ["Al", -2.2, -1.51, -0.94], ["O", 1.68, 0.87, 2.21], ["Al", -2.2, 1.53, 1.24], ["O", 0.65, -1.62, 2.47], ["Al", 0.5, 0.03, -3.08], ["O", 1.94, -2.51, 0.13], ["Al", 0.49, 3.08, -0.93], ["Al", 0.48, -3.03, 1.24]], "0": [["O", -1.24, 1.6, -0.47], ["O", -0.14, -1.61, 1.35], ["O", 1.05, 0.74, 1.69], ["O", 2.13, -0.36, -0.47], ["O", -1.67, 0.48, 1.88], ["O", 1.34, 2.15, -0.63], ["Al", -0.2, -0.3, 2.77], ["Al", 2.5, 1.28, 0.56], ["O", -2.99, -0.44, -0.37], ["O", 1.09, -1.12, -2.68], ["Al", -2.82, 1.2, 0.56], ["O", -0.06, 1.33, -2.87], ["Al", -0.16, 2.74, -1.6], ["O", 1.23, -2.89, -0.62], ["O", -1.53, -2.78, -0.67], ["La", -0.2, 2.85, 1.68]], "-1": [["O", -1.27, 1.6, -0.42], ["O", -0.17, -1.59, 1.39], ["O", 1.01, 0.76, 1.76], ["O", 2.11, -0.33, -0.39], ["O", 1.3, 2.19, -0.55], ["O", -1.71, 0.5, 1.93], ["Al", -0.24, -0.28, 2.82], ["Al", 2.47, 1.29, 0.61], ["O", -3.04, -0.43, -0.32], ["O", -0.06, 1.34, -2.81], ["O", 1.18, -2.87, -0.58], ["Al", -2.85, 1.21, 0.62], ["Al", -0.2, 2.75, -1.54], ["O", 1.1, -1.17, -2.74], ["O", -1.57, -2.76, -0.6], ["O", -1.65, -0.95, -2.68]], "-2": [["O", -1.04, 1.91, -0.07], ["O", -2.59, -0.32, 0.06], ["O", -1.27, 0.58, 2.28], ["O", 0.2, -1.73, 2.06], ["O", 1.48, 0.73, 2.16], ["O", 1.68, 2.18, -0.2], ["O", -1.27, -0.86, -2.31], ["O", 0.25, 1.46, -2.43], ["O", 1.52, -1.0, -2.25], ["O", -1.13, -2.66, -0.19], ["O", 2.95, -0.29, 0.03], ["Al", -2.48, 1.32, 1.01], ["Al", 0.2, 2.86, -1.16], ["Al", 0.19, -0.22, 3.18], ["O", 1.64, -2.74, -0.08], ["Al", -2.47, -1.76, -1.16]], "-3": [["O", -1.4, 2.33, -0.07], ["O", 0.09, -1.58, 2.21], ["O", 1.39, -0.8, -2.25], ["O", -1.46, -0.68, -2.27], ["O", 2.78, -0.09, 0.11], ["O", -1.37, -2.46, -0.06], ["O", 1.46, 2.42, -0.07], ["O", -1.43, 0.81, 2.31], ["O", 1.37, 0.95, 2.32], ["O", -2.88, -0.08, 0.09], ["O", 0.07, 1.68, -2.38], ["O", 1.43, -2.56, -0.06], ["Al", 0.0, -0.01, 3.24], ["Al", -2.66, 1.53, 1.07], ["Al", 0.0, -0.01, -3.25], ["Al", 0.0, 3.07, -1.08]]}}}, "notes": {"on all the methods": ["Charges from +1 to −3 were calculated, in a supercell of 80 atoms whose images lie 10.7 Å apart. There, at one mean-value k-point, away from Γ, VASP relaxed 73 defect structures with PBEsol, and then, with r²SCAN, the best at each charge that the defect held. A relaxation stops, often at its first step in the second functional, once it is predicted to gain under 4 meV more in the first or 8 meV in the second (16 after its first step), and that gain is counted. One that runs out of steps may have up to 50 meV left. The size correction (after Kumagai and Oba) uses a static permittivity of 26 to 29 by axis. Of the structures in PBEsol, 40 began from random distortions, at charges of +1, −1, −2 and −3, and twelve of these came to no usable end. Where PBEsol left other forms near the best there, the lowest few were relaxed in r²SCAN too. Last, six in PBEsol began from the best structure of a nearby charge. That stage found no clearly lower state that is counted.", "With r²SCAN, VASP also ran the states that are stable or nearly so in a larger supercell, of 200 atoms whose images lie 14.2 Å apart, but not every run there finished and came to rest. So they all keep the first cell's energies.", "At a charge of +1 at least one starting structure didn't settle, or moved atoms too far out for this cell, and is left out. Much of the conduction-band bottom lies on La, whose 4f levels r²SCAN misplaces, so the defect's levels are less sure than usual.", "The search didn't go past a charge of +1, at which two O are bonded to each other. Such a state can often take a further hole, so a higher charge may be stable.", "This Zn has no valence electron left to give once the defect's charge is −1, so at +1 the further holes are on the host's atoms.", "Only the nearest neighbours are listed, so longer bonds may be left out.", "Every value leaves out spin–orbit coupling, which in r²SCAN hardly changes the host's gap.", "The host was relaxed with its symmetry kept. On a coarser k-mesh that both codes took, VASP's gap with the supercell's PAW files differs from our DFT code's in HSE06 by +0.005 eV (+0.1%), and in DD-RSH-CAM by +0.012 eV (+0.2%).", "DD-RSH-CAM's share of exact exchange comes from the electronic permittivity in r²SCAN, and wasn't made self-consistent. Fitted to the screening in the random-phase approximation on r²SCAN's bands, its inverse range is 1.53 Å⁻¹.", "The search can still miss a lower structure. In 91 settled defects of a random sample, twelve further random starting structures at each charge that they held lowered the least energy at some Fermi level by over 0.1 eV in 11, in r²SCAN's first supercell. The median of those falls was 0.4 eV (17% of the gap), and the largest 1.9 eV. Counting unstable charges too, 27 of 424 states fell by over 0.1 eV. This record's values include no such further random structures.", "To scale any error here, 0.1 eV is 1.9% of this crystal's gap in HSE06. The tests and other runs of ours that the methods' notes cite mostly used earlier builds of the programs."], "on r²SCAN": ["Aligned by the mean electrostatic potential, HSE06's valence-band top lies 0.78 eV below r²SCAN's, and its conduction-band bottom 0.14 eV above r²SCAN's, whose gap is 4.39 eV with the supercell's settings. Unless it is said below, a deep level stays put while those edges move, so its depth changes by that edge's shift.", "The level (+1/0) isn't settled, since if the localised hole comes out too deep, it comes out too near the valence band. The crossing (+1/−1) doesn't depend on that, and lies 0.55 eV above the valence-band top. At the level (0/−1) the hole is localised on a single O (one with 2 Al and 3 La neighbours). Its energy is taken from the orbital that it empties, in the distorted cell with that orbital filled, since r²SCAN would spread it out, and moves with the valence-band top from r²SCAN to HSE06.", "At a charge of −1, it has 6 O at 2.09 to 2.62 Å, where La had 12 O at 2.52 to 2.85 Å (of which 6 O are now 3.09 to 3.29 Å away), and lies 0.6 Å off the site. At a charge of −2, with one unpaired electron and 60% of the atoms' spin on one Zn, it has 8 O at 2.18 to 2.85 Å, where La had 12 O at 2.52 to 2.85 Å (of which 4 O are now 2.90 to 3.20 Å away), and lies 0.3 Å off the site. At a charge of +1, it has 8 O at 2.13 to 2.81 Å, where La had 12 O at 2.52 to 2.85 Å (of which 4 O are now 2.91 to 3.32 Å away), and lies 0.5 Å off the site, and one O atom has moved 1.3 Å towards the defect's site, and two O have formed a bond of 1.52 Å. At a charge of −3, it has 12 O at 2.72 to 2.93 Å and 8 Al at 3.24 to 3.27 Å, where La had 12 O at 2.52 to 2.85 Å and 8 Al at 3.28 Å. At a charge of 0 the defect has the localised hole. 57% of its orbital is on one O, with 18% in all on two more O nearby. The first O's 2 bonds to Al, of 1.86 Å, lengthen by 0.05 Å, and its 3 bonds to La, of 2.55 to 2.75 Å, lengthen by between 0.02 and 0.20 Å.", "At a charge of 0 the defect can capture an electron from the conduction-band bottom, which frees 4.55 eV. The atoms then move, by 2.1 amu^½ Å in mass-weighted distance, and give 0.91 eV to phonons, so the emission peaks at 3.64 eV. Of that relaxation, 0.37 eV is the correction for the cell's size, mostly for the ions' polarisation beyond it. The motion and its forces are only those within the cell. By the forces that set off that motion, the phonons' mean energy is 62 meV, and so the Huang–Rhys factor is 15. That makes the band 0.56 eV wide at half its height in the cold, and 0.61 eV at 300 K. The two states' parabolas cross 3.7 eV up, which is the classical barrier to capture without light. Any error in HSE06's gap passes into these energies. Stiff modes rule the phonons' mean energy, so the Huang–Rhys factor is a lower bound. In our tests of an earlier version of this method in GaN, emission peaks were 0.15 to 0.9 eV too low, or 4 to 26% of its gap.", "By this method a hole also traps itself in the perfect crystal, by 0.36 eV, so no more than the rest of its depth binds it to the defect.", "These numbers aren't settled, and are only for information. Counted from the valence-band top, the runs put the level (+1/0) at 0.33 eV.", "O₂ is taken as no richer than at 1000 K and 1 bar, and all else is at 0 K. With the Fermi level less than 1.23 eV below the conduction-band bottom its energy is below zero, so it would form until it had pushed the Fermi level back.", "The size correction reaches 1.7 eV, so the energy at a charge of −3 is less sure. The charges 0 and −2 are stable by 0.22 eV at most, which is within this method's error, so they may not all be stable. HSE06 often makes so wide a gap too narrow, by a few tenths of an eV or, in the widest, by over 2 eV, so levels may lie further from one edge or both than is given, and one just inside the true gap may be missed. The edges' error also passes into the formation energies of charged states, and of those with a shallow or localised carrier.", "The chemical potentials rest on energies at 0 K in r²SCAN, by our DFT code, of the elements, the host and any competing phases, each relaxed within its symmetry and searched for lower magnetic states in small cells. Those phases were picked from lists of known and predicted crystals by earlier calculations and learned potentials' estimates, so one may have been missed. Unmeasured cells that seem to be only the host with a little of the guest weren't counted.", "Between the charges +1 and −1 this Zn's Bader charge changes by only 0.04 e, so the carriers that make that difference probably lie mostly on the host's atoms."], "on HSE06": ["Our DFT code then relaxed the perfect cell and five of the defect's structures in HSE06, on the same lattice. The perfect cell's atoms moved by up to 0.03 Å, which gained 0.03 eV, and the defect's structures were given the same moves beforehand. The valence-band top and the gap of 5.48 eV are HSE06's by our DFT code for the crystal's own cell, whose atoms were relaxed likewise, but on a k-mesh and with its symmetry kept. That widened the gap by 0.16 eV.", "At each structure's end our DFT code searched for a lower electronic state, with the net spin free. The atoms were held in that search, so it can miss a state that is lower only once they have moved. For the states that count it found none more than 0.03 eV lower.", "As the Fermi level rises through the gap, the defect's charge goes from +1 to −1, then −2, then −3. (+1/−1) lies 0.62 eV above the valence-band top and 4.85 eV below the conduction-band bottom. It takes more than one electron at once (negative U), and there the charge 0 lies 0.25 eV higher. (−1/−2) lies 4.75 eV above the valence-band top and 0.73 eV below the conduction-band bottom. (−2/−3) lies 4.82 eV above the valence-band top and 0.66 eV below the conduction-band bottom.", "Counting from the valence-band top, the study from r²SCAN's energies, in HSE06's gap of 5.32 eV on r²SCAN's structure, has (+1/0) unsettled at 0.33 eV; (0/−1) at 0.77 eV; (−1/−2) at 4.61 eV; (−2/−3) at 4.78 eV. That study's energy at a charge of 0 isn't plain r²SCAN's, whose self-interaction tends to spread a carrier. The trapped hole's energy is taken from its orbital, as calculated in the same structure without that carrier.", "At a charge of −1, it has 6 O at 2.07 to 2.63 Å, where La had 12 O at 2.49 to 2.87 Å (of which 6 O are now 3.12 to 3.32 Å away), and lies 0.6 Å off the site. At a charge of −2, with one unpaired electron and 54% of the atoms' spin on one Zn, it has 8 O at 2.16 to 2.86 Å, where La had 12 O at 2.49 to 2.87 Å (of which 4 O are now 2.90 to 3.21 Å away), and lies 0.3 Å off the site. At a charge of −3, it has 12 O at 2.72 to 2.95 Å and 8 Al at 3.26 Å, where La had 12 O at 2.49 to 2.87 Å and 8 Al at 3.28 Å.", "The defect's own relaxation in HSE06 gained 0.07 eV at +1, 0.03 eV at 0, 0.02 eV at −1, 0.02 eV at −2 and 0.03 eV at −3. With self-interaction taken out, the study in r²SCAN traps a hole 0.77 eV from the valence-band top, at a charge of 0. Methods can differ by half an eV or more on such a carrier, even on one structure.", "The following capture's numbers are only for information, and aren't settled, since one of its two states isn't counted as stable. At a charge of 0 the defect can capture an electron from the conduction-band bottom, which frees 5.10 eV. The atoms then move, by 2.2 amu^½ Å in mass-weighted distance, and give 1.03 eV to phonons, so the emission peaks at 4.07 eV. Of that relaxation, 0.36 eV is the correction for the cell's size, mostly for the ions' polarisation beyond it. The motion and its forces are only those within the cell. By the forces that set off that motion, the phonons' mean energy is 64 meV, and so the Huang–Rhys factor is 16. That makes the band 0.60 eV wide at half its height in the cold, and 0.66 eV at 300 K. The two states' parabolas cross 4.0 eV up, which is the classical barrier to capture without light. Any error in HSE06's gap passes into these energies. This capture is at the level (0/−1), 0.37 eV above the valence-band top and 5.10 eV below the conduction-band bottom. That isn't among the levels above, since the state at a charge of 0 misses being stable by 0.25 eV where it comes nearest. In that state, with one unpaired electron and 60% of the atoms' spin on one O, it has 6 O at 2.07 to 2.63 Å, where La had 12 O at 2.49 to 2.87 Å (of which 6 O are now 3.08 to 3.37 Å away), and lies 0.6 Å off the site.", "The charge −2 is stable by only 0.04 eV, which is within this method's error, so it may not be stable at all. HSE06 often makes so wide a gap too narrow, by a few tenths of an eV or, in the widest, by over 2 eV, so levels may lie further from one edge or both than is given, and one just inside the true gap may be missed."], "on DD-RSH-CAM": ["Our DFT code then relaxed the perfect cell and five of the defect's structures in DD-RSH-CAM, on the same lattice. The perfect cell's atoms moved by up to 0.02 Å, which gained 0.02 eV, and the defect's structures were given the same moves beforehand. The valence-band top and the gap of 6.42 eV are DD-RSH-CAM's by our DFT code for the crystal's own cell, whose atoms were relaxed likewise, but on a k-mesh and with its symmetry kept. That widened the gap by 0.10 eV. DD-RSH-CAM's share of exact exchange falls from 100% at short range to 23% at long range, which is the inverse of the crystal's electronic permittivity, and is half way between at 0.3 Å.", "At each structure's end our DFT code searched for a lower electronic state, with the net spin free. The atoms were held in that search, so it can miss a state that is lower only once they have moved. For the states that count it found none more than 0.03 eV lower.", "As the Fermi level rises through the gap, the defect's charge goes from +1 to −1, then −2, then −3. (+1/−1) lies 1.39 eV above the valence-band top and 5.03 eV below the conduction-band bottom. It takes more than one electron at once (negative U), and there the charge 0 lies 0.19 eV higher. (−1/−2) lies 5.51 eV above the valence-band top and 0.91 eV below the conduction-band bottom. (−2/−3) lies 5.67 eV above the valence-band top and 0.74 eV below the conduction-band bottom.", "Counting from the valence-band top, the study from r²SCAN's energies, in HSE06's gap of 5.3 eV, has (+1/0) unsettled at 0.33 eV; (0/−1) at 0.77 eV; (−1/−2) at 4.61 eV; (−2/−3) at 4.78 eV. That puts (0/−1) 4.55 eV, (−1/−2) 0.71 eV and (−2/−3) 0.54 eV below HSE06's conduction-band bottom. That study's energy at a charge of 0 isn't plain r²SCAN's, whose self-interaction tends to spread a carrier. The trapped hole's energy is taken from its orbital, as calculated in the same structure without that carrier.", "At a charge of −1, it has 6 O at 2.09 to 2.60 Å, where La had 12 O at 2.51 to 2.86 Å (of which 6 O are now 3.14 to 3.37 Å away), and lies 0.6 Å off the site. At a charge of −2, with one unpaired electron and 54% of the atoms' spin on one Zn, it has 8 O at 2.14 to 2.84 Å, where La had 12 O at 2.51 to 2.86 Å (of which 4 O are now 2.92 to 3.24 Å away), and lies 0.3 Å off the site. At a charge of +1, it has 8 O at 2.12 to 2.88 Å, where La had 12 O at 2.51 to 2.86 Å (of which 4 O are now 2.90 to 3.31 Å away), and lies 0.5 Å off the site, and one O atom has moved 1.3 Å towards the defect's site, and two O have formed a bond of 1.46 Å. At a charge of −3, it has 12 O at 2.73 to 2.94 Å and 8 Al at 3.26 Å, where La had 12 O at 2.51 to 2.86 Å and 8 Al at 3.28 Å.", "The defect's own relaxation in DD-RSH-CAM gained 0.09 eV at +1, 0.08 eV at 0, 0.03 eV at −1, 0.03 eV at −2 and 0.03 eV at −3. With self-interaction taken out, the study in r²SCAN traps a hole 0.77 eV from the valence-band top, at a charge of 0. Methods can differ by half an eV or more on such a carrier, even on one structure.", "The following capture's numbers are only for information, and aren't settled, since one of its two states isn't counted as stable. At a charge of 0 the defect can capture an electron from the conduction-band bottom, which frees 5.21 eV. The atoms then move, by 2.6 amu^½ Å in mass-weighted distance, and give 1.31 eV to phonons, so the emission peaks at 3.90 eV. Of that relaxation, 0.37 eV is the correction for the cell's size, mostly for the ions' polarisation beyond it. The motion and its forces are only those within the cell. By the forces that set off that motion, the phonons' mean energy is 64 meV, and so the Huang–Rhys factor is 20. That makes the band 0.68 eV wide at half its height in the cold, and 0.74 eV at 300 K. The two states' parabolas cross 2.9 eV up, which is the classical barrier to capture without light. Any error in DD-RSH-CAM's gap passes into these energies. This capture is at the level (0/−1), 1.21 eV above the valence-band top and 5.21 eV below the conduction-band bottom. That isn't among the levels above, since the state at a charge of 0 misses being stable by 0.19 eV where it comes nearest. In that state, with one unpaired electron and 75% of the atoms' spin on one O, it has 6 O at 2.08 to 2.60 Å, where La had 12 O at 2.51 to 2.86 Å (of which 6 O are now 3.09 to 3.41 Å away), and lies 0.7 Å off the site.", "The charge −2 is stable by only 0.08 eV, which is within this method's error, so it may not be stable at all. In our tests on oxides of Zn, Cd or main-group metals, DD-RSH-CAM's gap was usually wider than the measured one, in nine of them by 0.7 eV on average. So this gap may be too wide, and levels may lie nearer one edge or both than is given."]}, "run_times": ["HSE06 single point, with a search for lower states, in our DFT code, 2 runs (80 atoms): 240 to 413 s each on 8 vCPUs (AMD EPYC, Intel Xeon).", "HSE06 relaxation, with a search for lower states, in our DFT code, 6 runs (80 atoms): 300 to 1,707 s each on 8 vCPUs (AMD EPYC, Intel Xeon).", "HSE06 band edges of the host in our DFT code (10 atoms): 9 s on 16 vCPUs (AMD EPYC).", "HSE06 relaxation of the host's own cell in our DFT code (10 atoms): 35 s on 8 vCPUs (Intel Xeon).", "HSE06 band edges of the host in our DFT code (10 atoms): 36 s on 8 vCPUs (Intel Xeon).", "DD-RSH-CAM single point, with a search for lower states, in our DFT code, 2 runs (80 atoms): 349 to 519 s each on 8 vCPUs (AMD EPYC, Intel Xeon).", "DD-RSH-CAM relaxation, with a search for lower states, in our DFT code, 6 runs (80 atoms): 354 to 3,167 s each on 8 vCPUs (AMD EPYC, Intel Xeon).", "DD-RSH-CAM band edges of the host in our DFT code (10 atoms): 19 s on 16 vCPUs (AMD EPYC).", "DD-RSH-CAM relaxation of the host's own cell in our DFT code (10 atoms): 54 s on 8 vCPUs (Intel Xeon).", "DD-RSH-CAM band edges of the host in our DFT code (10 atoms): 38 s on 8 vCPUs (AMD EPYC).", "HSE06 single point of a reference in our DFT code, 2 runs (2 to 4 atoms): 28 to 67 s each on 8 vCPUs (AMD EPYC).", "r²SCAN single point, with a search for lower states, in our DFT code, 6 runs (80 atoms): 42 to 181 s each on 8 vCPUs (AMD EPYC, Intel Xeon).", "r²SCAN single point of a reference in our DFT code, 2 runs (2 to 4 atoms): 5 to 6 s each on 8 vCPUs (AMD EPYC).", "G₀W₀ of the host in our DFT code (10 atoms): 23 s on 16 vCPUs (Intel Xeon).", "G₀W₀ of a doped supercell in our DFT code, 2 runs (80 atoms): 158 to 217 s each on 16 vCPUs (AMD EPYC)."]}